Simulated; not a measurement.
{"formula": "HfPd5In4", "space_group": "P4/mmm", "property": "optical response and colour of a metal", "method": {"name": "r²SCAN", "program": "dft", "known_error": "In our tests on 21 metals, its reflectance near 633 nm missed the measured one by 4 percentage points in the median, but by 19 to 28 in copper, TiN and AuAl₂, and in an earlier test by 38 in VN."}, "notes": ["The spectrum is that of independent particles, without local fields or spin–orbit coupling. The free electrons' damping isn't calculated, but taken as 0.1 eV. The transitions between bands are smeared by 0.1 eV, and their lifetimes, which would smooth peaks and dips, are left out.", "A reflectance is a flat surface's at normal incidence, and the colour is that of its mirror reflection in daylight. They and ε are means over polarisations. The film is free-standing and has that mean ε, and the sunlight is AM1.5G. The sphere is far smaller than the wavelength, and a value for a range is a mean over photon energy. The dip is the lowest clear local minimum from 390 to 750 nm, and its place is only rough.", "The lowest plasmon is taken as the first energy at which ε₁ rises through zero with an ε₂ under 2, or under 5 if that zero is sharp. The strongest peak of energy loss can lie far higher. Over 8 eV ε₁ often grazes zero, so the plasmon can be many eV wide, and another zero could have counted. Its energy hasn't been tested against measurement."], "values": {"unscreened_plasma_energy_of_free_electrons_eV": 5.3, "least_unscreened_plasma_energy_over_polarisations_eV": 3.36, "polarisation_of_plasmon_and_onset": "across c", "lowest_plasmon_eV": 11.85, "interband_onset_eV": null, "reflectance_percent": {"450 nm": 39, "550 nm": 54, "633 nm": 63, "650 nm": 64}, "permittivity_at_633_nm": {"ε1": -7.9, "ε2": 11}, "dip_in_reflectance": {"wavelength_nm": 440, "reflectance_percent": 38}, "interband_ε2": {"0.5 eV": 63, "0.75 eV": 40, "1 eV": 35, "1.25 eV": 24, "1.5 eV": 20, "2 eV": 10, "3 eV": 9.9, "5 eV": 9.0}, "plasmonic_quality_−ε1/ε2_at_633_nm": 0.71, "colour_CIELAB": {"L*": 78, "a*": 3, "b*": 16, "C*": 17}, "sunlight_absorbed_by_an_opaque_piece_percent": 36, "daylight_through_a_10_nm_film_percent": 41, "width_of_hyperbolic_range_eV": 0.0, "absorption_of_a_small_sphere_in_water_um2_per_um3": {"400 to 700 nm": 24, "700 to 1350 nm": 5.4}, "mean_interband_ε2_from_800_to_2500_nm": 34}, "structure": {"cell": {"a": 3.327, "c": 15.996}, "sites": [["Hf", "1a", 0, 0, 0], ["Pd", "1d", 0.5, 0.5, 0.5], ["Pd", "2h", 0.5, 0.5, 0.093], ["Pd", "2h", 0.5, 0.5, 0.3023], ["In", "2g", 0, 0, 0.2003], ["In", "2g", 0, 0, 0.4]], "relaxed_in": "r²SCAN", "starting_structure": "a calculated one from the Alexandria database"}, "ground_state": {"method": "r²SCAN", "program": "dft", "energy_above_hull_meV_per_atom": 59, "magnetic_order": "none"}, "notes_on_the_results": {"notes": ["The free electrons' plasma energy is 5.30 eV (6.0 across c and 3.4 along c). The plasmon is given for light polarised across c, where the crystal conducts best. That polarisation's ε₁ first rises through zero at 2.54 eV, but with an ε₂ of 8.4 that is too damped to count as a plasmon. The lowest zero that is sharp, or has little loss, is the plasmon at 11.85 eV.", "Up to 8 eV, the mean ε₂ of the transitions between bands has local peaks of 10 at 3.2 eV and 9.4 at 5.8 eV. For light polarised across c, the ε₂ of the transitions between bands is already over 1 at 0.3 eV, the lowest energy that is looked at, so no onset is given. A clear window, in which it stays under 1 just above the plasmon, is looked for only where the plasmon lies under 5 eV.", "At 633 nm, by axis, ε is −5.0 + 12i across c and −14 + 8.8i along c. Depending on the polarisation, it reflects 56% across c and 77% along c, a contrast of 21 points.", "Between 0.5 and 5 eV, a small sphere of it in water absorbs with its most prominent peak at 2.44 eV, where its cross-section for each volume is 33 μm² per μm³ and ε is −2.8 + 6.2i for the polarisation that absorbs most. By 5 eV that cross-section has risen further, to 44. The sphere's plasmon needs ε₁ near −3.5 and a small ε₂.", "From 5.39 eV to 5.81 eV, ε₁ is negative for one polarisation and positive for another, and that is the widest of several such stretches. But to count as hyperbolic it has to be larger in size than ε₂ in both, and no such range is 0.05 eV wide. Within that stretch it comes nearest at 5.73 eV, where ε is −0.85 + 8.8i across c and 1.0 + 11i along c."]}, "run_times": {"this_property": ["r²SCAN single point with independent-particle optics (10 atoms, 324 k-points, 162-point k-mesh for the optics, 169 bands, k·p interpolation between the k-points): 1.7 min on 4 vCPUs (AMD EPYC)."]}}